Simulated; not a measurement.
{"reaction": "[B(C₃H₃O₄)(OH)₂(H₂O)] ⇌ [B(C₃H₂O₄)(OH)₂]⁻ + H₂O + H⁺", "what": "Loss of a proton from B(III) with 1 × malonate, at a net charge of 0", "ligand": {"name": "malonate", "as_a_neutral_molecule": "C₃H₄O₄", "SMILES_without_its_movable_protons,_and_with_its_donors_numbered": "[O-:1]C(=[O:2])CC([O-:3])=[O:4]"}, "about": "An equilibrium in water at 25 °C and infinite dilution, of the sort that decides what wet etches, cleans and polishes dissolve and keep in solution. A complex here has one central atom, and is given in its lowest form found, with whatever number of bound waters that has. Ions and ligands are crossed to fill series, so many of these species would really precipitate, polymerise or react further, or form too slowly to be seen, and none of that is considered.", "series": ["Loss of a proton from M(III) with 1 × malonate, at a net charge of 0", "Loss of a proton from B(III) with 1 × L, at a net charge of 0", "Loss of a proton from B(III) with n × malonate, at a net charge of 0", "Loss of a proton from B(III) with 1 × malonate, at a net charge of q"], "method": {"solvent": "There are two models of the water, both inside a continuum. The fuller one gives each solute 12 explicit outer waters, beyond any that are bound to its centre. The other has no outer waters. The continuum has no hydrogen bonds, and hydrates small or highly charged ions too weakly, so without outer waters a reaction that neutralises charge is often too favourable by many powers of ten.", "structures": "The learned potential OrbMol-v2, with a cheap continuum and corrections from DFT, searched the number of bound waters, the donors, the protons' places, the shape and the conformation. The lowest forms were then relaxed in B3LYP-D4 by PySCF, in C-PCM water with SMD's radii, with def2-SVP on H to F, def2-TZVP on heavier atoms (less the main groups' f functions), and diffuse functions on N, chalcogens and halogens. They were ranked by their free energy in ωB97M-V, the main method, less 8 kJ/mol for each bound water, which is our estimate of its gain from outer waters. The lowest was given outer waters, as were any close second and any likely form with one or two more bound waters, which may last only among outer ones. The lowest of those was then taken, by that method and the potential's vibrations, or by DFT's own where those were in doubt. It's used in every method. The model with no outer waters uses the form from which that cluster was begun, which needn't be its own lowest. Except under its clusters, a species is described below as it is with no outer waters.", "outer_waters": "The learned potential searched about 250 arrangements of the outer waters on that form, and B3LYP-D4 relaxed the whole of the likeliest cluster in which the solute keeps its protons and ligands. Its vibrations are from one-sided differences of DFT's forces, less the potential's estimate of their anharmonic error. A solute X has the chemical potential of X(H₂O)₁₂, less that of (H₂O)₁₂ at a twelfth of the liquid's concentration. One minimum so stands for the liquid's many arrangements. Bound waters may come off as it relaxes, which leaves more than 12 outer ones, and those further ones are subtracted at water's own chemical potential. The solute's conformation isn't searched again among the waters, so it may keep an inner hydrogen bond that they would really open. A free ligand, or an ion with only water's ligands, usually has the mean of two or three independent searches. Any CCSD(T) value with outer waters is ωB97M-V's, plus what CCSD(T) changes in the reaction without them, in which each proton is for this counted as H₃O⁺ less H₂O. There is none if a species has another form among the waters.", "free_energies": "All methods share the terms for nuclear motion: a rigid rotor with B3LYP-D4's unscaled harmonic vibrations, from differences of its forces, with Grimme's free-rotor entropy for modes under about 100 cm⁻¹. Small imaginary wavenumbers, which waters' nearly free turns often give, count as real. The terms include the spin's multiplicity and the symmetry number, which for a complex and its clusters is that of its donors on the nearest ideal polyhedron, halved if it's chiral and its ligand isn't. A linear complex has the whole molecule's, if that is larger. Other forms, conformers and orbital degeneracy aren't counted. Solutes are at 1 mol/L, and water is the pure liquid.", "energies": "Final energies are single points by PySCF, in the def2-TZVPD basis with density fitting, in SMD's continuum of water at 25 °C, with SMD18's radii for Br and I and at least 2 Å for each metal. Elements past Kr have def2's scalar-relativistic core potentials, and there is no other relativity, no spin–orbit coupling and no counterpoise correction. The second continuum is C-PCM, with 1.2 times the van der Waals radii (1.32 Å for H, and at least 2.4 Å for metals) and no surface tensions. The values in a vacuum are on the same structures. There most ions with two or more negative charges don't bind their last electrons, which only the basis holds in. CCSD(T) is a composite estimate of its basis limit in a vacuum, with ωB97M-V's solvation energy added: Hartree–Fock in quadruple zeta, MP2's correlation extrapolated from triple and quadruple zeta (both by PySCF), and Psi4's DLPNO-CCSD(T) less its local MP2 in triple zeta, with its normal cut-offs, but for a tight one on pairs and looser ones on triples. The bases are jun-cc-pV(n+d)Z for H, B to F and Al to Cl, cc-pwCVnZ for the d block, and aug-cc-pwCVnZ less its highest diffuse shell for the heavier p block, with core potentials from Cu on. The d block's outer cores and the heavier p block's d shells are correlated, and other cores are frozen. On 14 small reactions of ours, the local approximation was 0.014 eV (0.6% of their mean size) from canonical CCSD(T) on average, and at most 0.04 eV (3%), and bound every complex a little too weakly.", "water": "With outer waters, a water molecule's chemical potential is the step from (H₂O)₁₂ to (H₂O)₁₃, by the means of about 16 searches of each. Without them, it's that of one molecule in the continuum, at 55.34 mol/L.", "protons": "With outer waters, the proton's chemical potential is calculated, as the step from (H₂O)₁₂ to H⁺(H₂O)₁₂. Without them it isn't calculated: its hydration free energy is −1112.5 kJ/mol, which Tissandier and colleagues derived from measurements (as given by Kelly, Cramer and Truhlar, J. Phys. Chem. B 111, 408).", "properties": "Charges, spins and Wiberg's bond orders are of ωB97M-V's orbitals in SMD, in intrinsic atomic orbitals that are built on the free atoms' Hartree–Fock orbitals. The frontier levels are that calculation's too, where the lowest empty one is often a diffuse state, and the dipole is about the centre of mass.", "tests": "Of 464 species that were searched again with twice the starts, 13 came out over 14 kJ/mol lower with outer waters, which is 2.5 powers of ten in a constant, and 13 as much higher. The largest fall was 25 kJ/mol. Of 925 searches of outer waters on ions that had several, 1 ended over 25 kJ/mol above their middle one, or the lower of two. Such a stray is left out, but wouldn't be noticed in a complex with a ligand, which nearly always has only one. In 189 reactions with no outer waters, ωB97M-V/def2-QZVPPD was 2.9 kJ/mol from the main method on average (4.2% of their free energies' mean size). In 189 reactions with no outer waters, ωB97M-V by Psi4 was 0.9 kJ/mol from the main method on average (1.3% of their free energies' mean size).", "runs": "The runs below include those on rival forms, whose warnings needn't apply to the forms that are used."}, "results": [{"model": "with 12 outer waters", "equation": "[B(C₃H₃O₄)(OH)₂(H₂O)] ⇌ [B(C₃H₂O₄)(OH)₂]⁻ + H₂O + H⁺", "known_error": "Against 183 pKa values of complexes and oxoacids that were measured, or follow from measured constants, ωB97M-V's values with 12 outer waters were 1.6 powers of ten off on average (26% of their mean size), with a mean error of −0.3. The other methods' average misses were: PBE0-D3(BJ) 2.2, r²SCAN-D4 2.6, CCSD(T) 2.1 (on 81). Between like-charged cases that differ only in the ion or the ligand, the 1548 changes were off by 55% of their measured mean size, and 90% of the 1221 of a power of ten or more had the right sign. Within one oxidation state, the 563 changes were off by 80% of their measured mean size, and 85% of the 362 of a power of ten or more had the right sign. The check of ωB97M-V, whose marks were 2 powers of ten, 50% and 85%, was missed. For the 50 with this case's charges, the mean error was −1.0, with a standard deviation of 2.2. Too few have this ion or this ligand to give an error for those.", "scatter": "Independent searches of one solute's outer waters scatter by about 6 kJ/mol, which here is a standard deviation of about 1.4 in the value.", "pKa": {"ωB97M-V": -3.3, "PBE0-D3(BJ)": -3.7, "r²SCAN-D4": -3.4, "CCSD(T)": -3.3}, "agreement": "The 4 methods agree in sign, and span 0.4, or 12% of ωB97M-V's value. They share the structures and the model of the water, whose errors aren't in that spread."}, {"model": "with no outer waters", "equation": "[B(C₃H₃O₄)(OH)₂(H₂O)] ⇌ [B(C₃H₂O₄)(OH)₂]⁻ + H₂O + H⁺", "known_error": "Against 184 pKa values of complexes and oxoacids that were measured, or follow from measured constants, ωB97M-V's values with no outer waters were 3.7 powers of ten off on average (61% of their mean size), with a mean error of −1.6. The other methods' average misses were: PBE0-D3(BJ) 3.7, r²SCAN-D4 3.6, LC-ωPBE-D3(BJ) 3.8, CCSD(T) 4.3 (on 98). Between like-charged cases that differ only in the ion or the ligand, the 1583 changes were off by 91% of their measured mean size, and 87% of the 1256 of a power of ten or more had the right sign. Within one oxidation state, the 564 changes were off by 118% of their measured mean size, and 85% of the 363 of a power of ten or more had the right sign. The check of ωB97M-V, whose marks were 2 powers of ten, 50% and 85%, was missed. For the 51 with this case's charges, the mean error was −1.4, with a standard deviation of 3.9. Too few have this ion or this ligand to give an error for those.", "pKa": {"ωB97M-V": -7.8, "PBE0-D3(BJ)": -5.1, "r²SCAN-D4": -5.4, "LC-ωPBE-D3(BJ)": -6.1, "CCSD(T)": -6.2}, "agreement": "The 5 methods agree in sign, and span 2.7, or 35% of ωB97M-V's value. They share the structures and the model of the water, whose errors aren't in that spread.", "in_another_continuum": {"ωB97M-V in C-PCM": -7.9}}], "free_energy's_parts_kJ_per_mol": {"ωB97M-V energy in a vacuum": 1300.5, "ωB97M-V SMD solvation": -157.8, "the protons' cited hydration": -1112.5, "B3LYP-D4 nuclear motion, with spin and symmetry": -74.8, "total with no outer waters": -44.6, "ωB97M-V change to the model with outer waters": 25.8, "total with 12 outer waters": -18.8}, "species": [{"species": "[B(C₃H₃O₄)(OH)₂(H₂O)]", "spin": "singlet", "coordination_number": 4, "shape": "tetrahedral", "bonds_to_the_centre": [{"donor": "carboxyl O of C₃H₃O₄", "B3LYP-D4_lengths_Å": [1.49], "ωB97M-V_bond_orders": [0.69]}, {"donor": "OH", "B3LYP-D4_lengths_Å": [1.403, 1.403], "ωB97M-V_bond_orders": [0.92, 0.92]}, {"donor": "H₂O", "B3LYP-D4_lengths_Å": [1.686], "ωB97M-V_bond_orders": [0.46]}], "ωB97M-V_charges_e": {"B": 0.94, "C₃H₃O₄": -0.48, "OH, on average": -0.38, "H₂O": 0.31}, "the_ligands'_movable_protons_are_on": {"carboxyl O": 1}, "most_positive_proton": {"on": "O", "ωB97M-V_charge_e": 0.454, "B3LYP-D4_bond_length_Å": 0.975}, "ωB97M-V_levels_eV": {"highest filled": -10.834, "lowest empty": 0.601}, "ωB97M-V_dipole_D": 11.36, "ωB97M-V_SMD_solvation_energy_kJ_per_mol": -127.2, "CCSD_T1_diagnostic": 0.0145, "B3LYP-D4_zero_point_energy_kJ_per_mol": 327.1, "symmetry_number": 1, "searched": {"relaxations by the learned potential": 220, "constitutions ranked by DFT": 9, "forms that DFT began to relax": 9}, "other_forms": [{"form": "[B(C₃H₃O₄)(OH)₂]", "spin": "singlet", "shape": "trigonal planar", "donors": {"carboxyl O of C₃H₃O₄": 1, "OH": 2}, "the_ligands'_movable_protons_are_on": {"carboxyl O": 1}, "free_energy_above_it_with_no_outer_waters_kJ_per_mol": {"ωB97M-V": -15.1, "PBE0-D3(BJ)": -12.7, "r²SCAN-D4": -9.6, "LC-ωPBE-D3(BJ)": -13.1}}, {"form": "[B(C₃H₂O₄)(OH)]", "spin": "singlet", "shape": "trigonal planar", "donors": {"carboxyl O of C₃H₂O₄": 2, "OH": 1}, "free_energy_above_it_with_no_outer_waters_kJ_per_mol": {"ωB97M-V": -11.1, "PBE0-D3(BJ)": -10.3, "r²SCAN-D4": -4.2, "LC-ωPBE-D3(BJ)": -11.8}}], "B3LYP-D4_atoms_Å": "B 0.000 0.000 0.000; O 0.215 2.427 5.635; C 0.357 1.545 4.805; O 0.842 0.362 5.149; C -0.021 1.771 3.351; C 0.202 0.637 2.378; O -0.129 0.936 1.152; O 0.654 -0.459 2.719; H -1.086 2.054 3.317; H 0.528 2.655 2.989; O 1.147 -0.806 -0.059; O -0.327 0.719 -1.159; O -1.260 -1.066 0.344; H -1.210 -1.882 -0.186; H 1.359 -1.193 0.805; H -0.066 0.251 -1.965; H -2.148 -0.692 0.195; H 0.885 -0.219 4.334", "forms_compared_with_outer_waters": {"about": "Each is from its own search, and as DFT left it. Their free energies are by ωB97M-V and the learned potential's vibrations, and are unsure by about 10 kJ/mol. ", "forms": [{"form": "[B(C₃H₃O₄)(OH)₂(H₂O)]", "spin": "singlet", "shape": "tetrahedral", "donors": {"carboxyl O of C₃H₃O₄": 1, "OH": 2, "H₂O": 1}, "the_ligands'_movable_protons_are_on": {"carboxyl O": 1}, "free_energy_kJ_per_mol": 0}, {"form": "[B(C₃H₃O₄)(OH)₂]", "spin": "singlet", "shape": "trigonal planar", "donors": {"carboxyl O of C₃H₃O₄": 1, "OH": 2}, "the_ligands'_movable_protons_are_on": {"carboxyl O": 1}, "free_energy_kJ_per_mol": 15}]}, "its_clusters_with_outer_waters": [{"hydrogen_bonds_given_to_the_outer_waters": 3, "hydrogen_bonds_taken_from_them": 5, "ωB97M-V_charge_on_them_e": 0.06, "B3LYP-D4_bonds_to_the_centre_Å": {"carboxyl O of C₃H₃O₄": [1.514], "OH": [1.43, 1.438], "H₂O": [1.535]}, "ωB97M-V_chemical_potential_less_that_with_no_outer_waters_kJ_per_mol": -13.6}], "the_first_cluster's_B3LYP-D4_atoms_Å": "B 0.000 0.000 0.000; O 1.402 1.551 5.707; C 1.712 1.188 4.576; O 2.812 0.496 4.374; C 0.863 1.543 3.375; C 1.044 0.680 2.146; O 0.085 0.800 1.282; O 2.034 -0.046 1.996; H -0.194 1.569 3.669; H 1.131 2.577 3.089; O 1.204 -0.024 -0.770; O -1.101 0.583 -0.718; O -0.319 -1.423 0.477; H -0.467 -2.062 -0.302; H 1.952 -0.374 -0.263; H -1.290 0.095 -1.549; H -1.144 -1.468 1.111; H 2.814 0.180 3.418; O -1.253 -0.768 -3.166; H -1.922 -0.675 -3.860; H -0.468 -0.232 -3.450; O -0.399 2.909 -2.079; H -1.208 3.282 -2.460; H -0.706 2.158 -1.518; O 0.961 -2.145 5.028; H 1.607 -1.835 4.375; H 1.215 -1.695 5.866; O -3.342 0.833 0.834; H -2.580 0.795 0.203; H -4.132 0.691 0.290; O 1.449 -0.709 7.381; H 1.600 0.164 6.958; H 2.239 -0.883 7.916; O -1.111 -0.495 8.355; H -1.167 -0.239 9.288; H -0.151 -0.612 8.160; O 0.977 0.794 -3.399; H 0.543 1.645 -3.174; H 1.218 0.449 -2.508; O -1.523 -1.078 4.558; H -0.609 -1.438 4.676; H -1.512 -0.207 5.022; O -2.343 -1.445 2.006; H -2.058 -1.253 2.937; H -2.818 -0.638 1.690; O -0.756 -2.930 -1.588; H -0.924 -2.234 -2.271; H 0.030 -3.409 -1.892; O -2.600 -2.367 6.847; H -2.134 -1.790 7.487; H -2.310 -2.007 5.981; O -1.432 1.214 6.151; H -1.418 0.708 6.994; H -0.504 1.495 6.031"}, {"species": "[B(C₃H₂O₄)(OH)₂]⁻", "spin": "singlet", "coordination_number": 4, "shape": "tetrahedral", "bonds_to_the_centre": [{"donor": "carboxyl O of C₃H₂O₄", "B3LYP-D4_lengths_Å": [1.517, 1.534], "ωB97M-V_bond_orders": [0.65, 0.63]}, {"donor": "OH", "B3LYP-D4_lengths_Å": [1.427, 1.434], "ωB97M-V_bond_orders": [0.86, 0.85]}], "ωB97M-V_charges_e": {"B": 0.91, "C₃H₂O₄": -1.09, "OH, on average": -0.41}, "most_positive_proton": {"on": "O", "ωB97M-V_charge_e": 0.4, "B3LYP-D4_bond_length_Å": 0.967}, "ωB97M-V_levels_eV": {"highest filled": -10.155, "lowest empty": 0.773}, "ωB97M-V_dipole_D": 1.88, "ωB97M-V_SMD_solvation_energy_kJ_per_mol": -254.2, "CCSD_T1_diagnostic": 0.0154, "B3LYP-D4_zero_point_energy_kJ_per_mol": 231.6, "symmetry_number": 2, "searched": {"relaxations by the learned potential": 220, "constitutions ranked by DFT": 11, "forms that DFT began to relax": 5}, "B3LYP-D4_atoms_Å": "B 0.000 0.000 0.000; O -0.008 1.162 0.974; C -0.031 0.994 2.273; O 0.048 1.943 3.045; C -0.151 -0.432 2.770; C -0.967 -1.336 1.868; O -0.922 -1.077 0.587; O -1.629 -2.266 2.317; H -0.546 -0.450 3.792; H 0.872 -0.848 2.799; O -0.537 0.407 -1.258; O 1.352 -0.468 -0.090; H -1.471 0.651 -1.194; H 1.440 -1.162 -0.758", "its_clusters_with_outer_waters": [{"hydrogen_bonds_given_to_the_outer_waters": 2, "hydrogen_bonds_taken_from_them": 6, "ωB97M-V_charge_on_them_e": -0.22, "B3LYP-D4_bonds_to_the_centre_Å": {"carboxyl O of C₃H₂O₄": [1.517, 1.538], "OH": [1.419, 1.436]}, "ωB97M-V_chemical_potential_less_that_with_no_outer_waters_kJ_per_mol": -3.9}], "the_first_cluster's_B3LYP-D4_atoms_Å": "B 0.000 0.000 0.000; O 0.131 1.355 0.668; C 0.415 1.518 1.922; O 0.554 2.650 2.395; C 0.585 0.272 2.756; C -0.293 -0.875 2.310; O -0.587 -0.957 1.051; O -0.700 -1.718 3.119; H 0.431 0.487 3.818; H 1.631 -0.059 2.627; O -0.954 0.116 -1.067; O 1.299 -0.405 -0.402; H -1.898 0.150 -0.768; H 1.297 -1.279 -0.850; O -4.226 -0.715 1.964; H -3.807 -1.596 2.093; H -3.615 -0.069 2.402; O -0.902 4.307 0.511; H -0.295 3.825 1.110; H -0.896 3.783 -0.325; O -3.256 3.550 1.684; H -3.519 4.251 2.299; H -2.426 3.883 1.254; O -0.907 -1.752 -3.034; H -0.965 -1.054 -2.330; H -1.741 -2.242 -2.973; O -2.922 -3.170 2.379; H -2.062 -2.740 2.598; H -2.762 -3.628 1.540; O -0.943 2.814 -1.868; H -1.767 2.949 -2.360; H -0.940 1.856 -1.636; O -0.782 -1.131 5.819; H -0.728 -1.388 4.869; H -1.422 -1.746 6.210; O 1.257 -2.862 -1.772; H 0.446 -2.602 -2.274; H 0.972 -3.583 -1.190; O -2.512 1.163 2.885; H -2.284 1.306 3.834; H -2.777 2.040 2.526; O -1.776 1.457 5.538; H -1.427 0.551 5.704; H -0.976 2.027 5.460; O -3.608 0.250 -0.494; H -3.877 -0.161 0.370; H -4.093 -0.242 -1.172; O 0.487 3.027 5.128; H 0.338 3.974 5.271; H 0.559 2.924 4.149"}], "run_times": ["a search by a learned potential (OrbMol-v2, with a cheap continuum), with single points and forces by B3LYP-D4 in C-PCM water in PySCF, 2 runs (17 to 18 atoms): 179 to 204 s each on 16 vCPUs (AMD EPYC, Intel Xeon).", "relaxation of the likeliest forms by B3LYP-D4 in C-PCM water, in PySCF, 2 runs (17 to 18 atoms): 232 to 246 s each on 8 vCPUs (AMD EPYC).", "a search by a learned potential (OrbMol-v2, with a cheap continuum), with single points by B3LYP-D4 in C-PCM water in PySCF (3 atoms): 18 s on 8 vCPUs (AMD EPYC).", "relaxation of the likeliest forms by B3LYP-D4 in C-PCM water, in PySCF (3 atoms): 17 s on 4 vCPUs (AMD EPYC).", "vibrations by B3LYP-D4 in C-PCM water, in PySCF, 2 runs (3 to 12 atoms): 5 to 415 s each on 4 vCPUs (AMD EPYC).", "def2-TZVPD single points in PySCF, in four functionals in SMD water, and in ωB97M-V also in C-PCM and a vacuum, 8 runs (3 to 18 atoms): 11 to 514 s each on 4 vCPUs (AMD EPYC, Intel Xeon).", "vibrations by B3LYP-D4 in C-PCM water, in PySCF, 3 runs (14 to 18 atoms): 114 to 230 s each on 16 vCPUs (AMD EPYC).", "a search of outer waters by a learned potential (OrbMol-v2, with a cheap continuum), 3 runs (50 to 54 atoms): 983 to 1,507 s each on 32 vCPUs (AMD EPYC).", "relaxation with outer waters by B3LYP-D4 in C-PCM water, in PySCF, 3 runs (50 to 54 atoms): 522 to 1,270 s each on 16 vCPUs (AMD EPYC).", "def2-TZVPD single points in PySCF, in three functionals in SMD water, 2 runs (50 to 51 atoms): 1,021 to 1,102 s each on 16 vCPUs (AMD EPYC).", "def2-TZVPD single points in PySCF, in three functionals in SMD water (54 atoms): 786 s on 32 vCPUs (AMD EPYC).", "vibrations with outer waters by B3LYP-D4 in C-PCM water, in PySCF, 4 runs (50 to 54 atoms): 1,648 to 2,111 s each on 32 vCPUs (AMD EPYC, Intel Xeon)."]}